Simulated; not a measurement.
{"formula": "Yb6Cu16Al7", "space_group": "Fm-3m", "property": "electric field gradients and quadrupole couplings", "method": {"name": "r²SCAN", "program": "dft", "known_error": "In our tests on 74 crystals, none a known magnet or with a U, 83 quadrupole couplings lay typically 10% from the measured ones, but small ones can be far off, and in four salts with nearly degenerate d orbitals Fe's Mössbauer splittings were mostly 1.6 to 3 times too large."}, "notes": ["The gradients are for atoms at rest. Vzz is the tensor's principal value of largest size. A coupling is the size of eQVzz/h, for the isotope's tabulated quadrupole moment Q (Stone, IAEA, INDC(NDS)-0833, 2021). A site's number counts its element's sites in the structure's order.", "Spin–orbit coupling is left out, which can move the gradients at and beside Yb. In our tests it moved some heavy elements' by next to nothing, and Bi's in Bi₂Se₃ by over half.", "The gradients are those of the magnetic state, whose order, uneven filling of the orbitals or slight distortion can give a site a gradient or an asymmetry that the structure's symmetry forbids. Where it makes a site's atoms differ, the largest is given. An NQR line leaves out the hyperfine field of that order, which would split it.", "The remaining notes are on the crystal's structure and ground state.", "r²SCAN binds trivalent Yb too weakly, by about 0.6 eV for each Yb atom beyond its usual error, and divalent YbCl₂ by 0.4, in our tests against measurement. It also puts Yb's filled 4f levels too high, which narrows the gap of a compound of divalent Yb or closes it."], "caution": "Some of these results are doubtful; see the notes after them.", "structure": {"cell": {"a": 12.22}, "sites": [["Yb", "24e", 0.2875, 0, 0], ["Cu", "32f", 0.1226, 0.1226, 0.1226], ["Cu", "32f", 0.3262, 0.3262, 0.3262], ["Al", "4a", 0, 0, 0], ["Al", "24d", 0, 0.25, 0.25]], "relaxed_in": "r²SCAN", "starting_structure": "a calculated one from the Materials Project"}, "values": {"sites": {"Yb": {"Vzz_1e21_V_per_m2": null}, "Cu1": {"Vzz_1e21_V_per_m2": -0.81, "asymmetry": 0.0, "Vzz_axis": "along ⟨111⟩ (towards a neighbouring Al)", "isotope": "63Cu", "quadrupole_coupling_size_MHz": 4.32, "highest_NQR_line_MHz": 2.16}, "Cu2": {"Vzz_1e21_V_per_m2": 0.75, "asymmetry": 0.0, "Vzz_axis": "along ⟨111⟩", "isotope": "63Cu", "quadrupole_coupling_size_MHz": 3.98, "highest_NQR_line_MHz": 1.99}, "Al1": {"Vzz_1e21_V_per_m2": 0.0}, "Al2": {"Vzz_1e21_V_per_m2": -0.63, "asymmetry": 0.68, "isotope": "27Al", "quadrupole_coupling_size_MHz": 2.25, "highest_NQR_line_MHz": 0.628}}}, "ground_state": {"method": "r²SCAN", "program": "dft", "energy_above_hull_meV_per_atom": 0, "magnetic_order": "ferrimagnetic", "kind_of_order_is_decided_in_this_method": false}, "notes_on_the_results": {"notes": ["In 10²¹ V/m², Vzz comes out as +15.4 (asymmetry 0.00) at Yb. That isn't given as a value, since the f shell may be partly filled, and this calculation can't be relied on for which of its orbitals are filled.", "At Cu2, a coarser mesh of k-points changes the gradient by 10%.", "At Al2, a coarser mesh of k-points may change the gradient by up to a quarter, or by 0.04 × 10²¹ V/m² where it is small.", "The remaining notes are on the crystal's structure and ground state.", "The magnetic order is undecided, since the lowest states are too close to rank with confidence. DFT often gives a metal weak moments that the real one lacks, so this one's may not be real.", "Spin–orbit coupling takes the ground state's density of states at the Fermi level from 1.00 to 1.51 per eV per atom. So large a change may come from a sharp peak, and is then unreliable.", "Spin–orbit coupling takes the ground state's largest spin moment from 0.30 to 0.15 μB."]}, "run_times": {"this_property": ["r²SCAN single point with electric field gradients, with its SCF unconverged (29 atoms, 6×6×6 k-mesh, spin-polarised): 8.9 min on 16 vCPUs (AMD EPYC).", "r²SCAN single point with electric field gradients, 3 runs (29 atoms, spin-polarised): from 11 min to 14 min (both of those: 5×5×5 k-mesh) on 32 vCPUs, summing to 37 min.", "r²SCAN single point, with its SCF unconverged (29 atoms, 6×6×6 k-mesh, spin-polarised): 7.4 min on 16 vCPUs (AMD EPYC).", "r²SCAN single point (29 atoms, 6×6×6 k-mesh, spin-polarised): 29 min on 32 vCPUs (Intel Xeon).", "Together these used 40 vCPU-hours."]}}